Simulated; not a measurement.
{"formula": "C16H12BrNO2", "space_group": "P-1", "property": "effective masses", "method": {"name": "r²SCAN+rVV10 without spin–orbit coupling or phonons, as the bare bands' conductivity masses, averaged over each edge's carriers at 300 K", "program": "The DFT code and BoltzTraP2 26.3.1"}, "notes": ["A carrier's mass is the harmonic mean over directions.", "The distance to the next band is the least at one k-point, among the states within 0.1 eV of the edge.", "A density-of-states mass gives the effective density of states at 300 K, and can lie under the conductivity mass where a band isn't parabolic.", "Values are capped at 50 mₑ. A heavier mass is only rough, and the interpolation's noise can make it far too light.", "Coordinates of k are in the reciprocal axes of the conventional cell.", "The remaining notes are on the crystal's structure and ground state.", "In a crystal of molecules, the gap in r²SCAN+rVV10 was typically 35 to 45% narrower than by G₀W₀ in our tests."], "values": {"electron_mass_mₑ": 4.1, "electron_masses_by_direction_mₑ": {"at 21° from a": 2.5, "at 9° from [1−11]": 3.8, "at 2° from [1−1−1]": 13}, "electron_density_of_states_mass_mₑ": 3.8, "effective_density_of_conduction_states_at_300_K_per_cm3": 1.8e+20, "conduction_bottom_at": "zone-boundary point k = (0.5, 0.5, 0.5)", "distance_to_the_next_conduction_band_eV": 0.04, "hole_mass_mₑ": 16, "hole_masses_by_direction_mₑ": {"at 13° from b": 7.4, "at 13° from the normal to the ab plane": 28, "at 11° from the normal to the bc plane": "over 50"}, "hole_density_of_states_mass_mₑ": 13, "effective_density_of_valence_states_at_300_K_per_cm3": 1.2e+21, "valence_top_at": "near k = (0.22, 0.37, −0.19)", "distance_to_the_next_valence_band_eV": 0.0}, "structure": {"cell": {"a": 5.413, "b": 10.036, "c": 12.123, "alpha": 88.14, "beta": 82.52, "gamma": 76.53}, "sites": [["C", "2i", 0.0183, 0.5024, 0.3168], ["C", "2i", 0.0758, 0.2257, 0.0988], ["C", "2i", 0.0504, 0.3818, 0.3866], ["C", "2i", 0.047, 0.7336, 0.0847], ["C", "2i", 0.103, 0.2869, 0.9953], ["C", "2i", 0.0966, 0.1472, 0.521], ["C", "2i", 0.1002, 0.8563, 0.8757], ["C", "2i", 0.1346, 0.7556, 0.472], ["C", "2i", 0.1545, 0.5467, 0.2273], ["C", "2i", 0.1578, 0.6394, 0.5387], ["C", "2i", 0.12, 0.9246, 0.7642], ["C", "2i", 0.2197, 0.2984, 0.74], ["C", "2i", 0.226, 0.8129, 0.0611], ["C", "2i", 0.2508, 0.8736, 0.9566], ["C", "2i", 0.2827, 0.2831, 0.3807], ["C", "2i", 0.3039, 0.167, 0.447], ["H", "2i", -0.0583, -0.0002, 0.7546], ["H", "2i", 0.1142, 0.0565, 0.5729], ["H", "2i", 0.1942, 0.2406, 0.1609], ["H", "2i", 0.1475, 0.8502, 0.6971], ["H", "2i", 0.2418, 0.3493, 0.9758], ["H", "2i", 0.2972, 0.7699, 0.4142], ["H", "2i", 0.3434, 0.827, 0.1238], ["H", "2i", 0.3382, 0.5645, 0.5337], ["H", "2i", 0.2753, 0.978, 0.7535], ["H", "2i", 0.3877, 0.9374, 0.9381], ["H", "2i", 0.4473, 0.2974, 0.3249], ["H", "2i", 0.485, 0.0921, 0.441], ["O", "2i", 0.2118, 0.4003, 0.6623], ["O", "2i", 0.4012, 0.2025, 0.7437], ["N", "2i", 0.0101, 0.6712, 0.1916], ["Br", "2i", 0.4767, 0.4692, 0.1547]], "relaxed_in": "r²SCAN+rVV10", "starting_structure": "a measured one from the Crystallography Open Database"}, "ground_state": {"method": "r²SCAN+rVV10", "program": "dft", "energy_above_hull_meV_per_atom": 256, "magnetic_order": "none"}, "notes_on_the_results": {"notes": ["Holes, whose edge lies at a point near k = (0.22, 0.37, −0.19): 7.40 mₑ at 13° from b, 27.9 at 13° from the normal to the ab plane and 70 at 11° from the normal to the bc plane, with a harmonic mean of 16.2. Their density-of-states mass, with all bands and valleys, is 13.4 mₑ. At the edge's own wavevector, the next band lies 0.14 eV lower. Among the states within 0.1 eV of the edge, that vertical distance falls to zero.", "The remaining notes are on the crystal's structure and ground state.", "Its volume ends 9% smaller than in the measured structure from which it began. The calculation leaves out thermal and zero-point expansion."], "on_the_method": {"known_error": "We have no test on crystals of molecules or on bands as narrow as its electrons' and holes', whose masses depend strongly on the functional, and whose real carriers often hop as small polarons."}}, "run_times": {"this_property": ["r²SCAN+rVV10 single point with band energies, 6 runs (64 atoms, 16 k-points): from 6 s (bands at 1 k-point) to 2.3 min (bands at 320 k-points) on 16 vCPUs, summing to 6.6 min.", "BoltzTraP2, band interpolation and Boltzmann transport (64 atoms, 4 bands, 440 irreducible k-points): 4 s on 4 vCPUs (AMD EPYC).", "Together these used 1.8 vCPU-hours."]}}